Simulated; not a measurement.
{"material": "BiReO4", "space_group": "Cmcm (63)", "method": "Plane-wave PAW DFT in our DFT code, on a perfect, fully ordered crystal, which may really be disordered, or stable only at another pressure or temperature. The main method, r²SCAN, relaxed it at 0 K within its space group, and searched its primitive cell for a lower electronic or magnetic state. Its Fermi surface is in r²SCAN, PBEsol, LAK (the meta-GGA of Lebeda, Aschebrock and Kümmel), HSE06 and r²SCAN with spin–orbit coupling, all from that structure and any moments, with no further search. Spin–orbit coupling is left out unless it's named. The interpolated bands were cut into sheets at a row of energies, for a thermal mean at 295 K, and Chambers's formula was summed over the electrons' semiclassical orbits on them, without magnetic breakdown. Except in any section on phonons, the scattering isn't calculated. Every state is assumed to have either the same mean free path λ or the same relaxation time, whose size then cancels from the weak-field Hall coefficient. The Hall tensors for assumed scattering in r²SCAN, PBEsol, LAK, HSE06 and r²SCAN with spin–orbit coupling, at 295 and 0 K, and any bands' parts of them, come instead from further runs, in which our own code summed the weak-field limit of Chambers's formula over the sheets' triangles, with no orbits. Those sheets were cut at the usual accuracy.", "definitions": "The Hall tensor R is that of E = (R B) × J, and is negative for electrons. Its mean is a third of its trace. The Hall density is 1/|eR|, from that mean, and counts the carriers only for a single round pocket. ρλ is the resistivity times an equal path, and its mean is that of the mean conductivity. The Hall mobility is the size of the mean R over the mean resistivity, so in an anisotropic metal it mixes directions. It's left out where the anisotropy is extreme, or puts it above the mobility for every choice of axes. The ballistic conductance is per area of the named plane. x lies along a, y in the plane of a and b, and z at right angles to both.", "tests": "Our tests, as shares of a Hall tensor's largest component (or of 0.5e-10 m³/C, if that is more), for assumed scattering: in the main method, finer meshes and sheets moved about 4,000 metals' tensors at 0 K by a median 0.3%, about one in 100 by over 10%, and the worst by 56%. Our own sum over the triangles stands in for the orbits where the usual sheets failed, where ρλ differs over tenfold between directions, or where the tensors at 0 and 295 K lie very far apart. In PBEsol, VASP with BoltzTraP2 repeated 131 cells of up to 8 atoms within a median 2.5% for equal paths and 5% for equal times, though a tenth were over about 20% off, and the worst 73%. The finer settings moved the mean transverse magnetoresistance at 100 T nm by a median 0.3% of itself and up to 20%, where it's over 0.001%. HSE06's k-mesh is twice as coarse as the others', and neither it nor the phonons' meshes were tested.", "lab_check": "Our Hall coefficients missed their lab check, which was fixed beforehand for equal paths. In 15 nonmagnetic compounds at room temperature, two of them silicides and none an aluminide, the main method's differed from the measured ones by a median 59%, with one sign wrong, and 5 of 14 elements' signs were wrong too. For equal times the compounds' differed by 57%, with no sign wrong. With the phonons' own scattering they differed by 39%, with no sign wrong, in the 14 that gave a value. Most of the measurements are of films or were read off figures, and three doubtful ones were left out. Other studies of three of our worst misses, which we looked for only afterwards, differ from those used by up to tenfold and lie nearer to ours, so these figures may overstate our errors up to twofold.", "doubts": ["Some of these results are doubtful; see the notes after them."], "with_the_phonons'_scattering": "Its phonons weren't calculated, so its stability is unchecked too.", "Hall_coefficient_at_295_K_for_assumed_scattering_1e-10_m3_C": {"r²SCAN": {"equal_mean_free_paths": {"field along a": -1.5, "field along b": -0.02, "field along c": -1.36, "mean": -0.961}, "equal_relaxation_times": {"field along a": 1.48, "field along b": 0.289, "field along c": -0.681, "mean": 0.361}}, "PBEsol": {"equal_mean_free_paths": {"field along a": -5.4, "field along b": -0.2, "field along c": -3.38, "mean": -2.99}, "equal_relaxation_times": {"field along a": 1.07, "field along b": 0.263, "field along c": -0.839, "mean": 0.164}}, "LAK": {"equal_mean_free_paths": {"field along a": -0.636, "field along b": -0.004, "field along c": -1.01, "mean": -0.552}, "equal_relaxation_times": {"field along a": 1.97, "field along b": 0.292, "field along c": -0.615, "mean": 0.549}}, "HSE06": {"equal_mean_free_paths": {"field along a": -0.05, "field along b": 0.007, "field along c": -0.671, "mean": -0.238}, "equal_relaxation_times": {"field along a": 1.57, "field along b": 0.296, "field along c": -0.533, "mean": 0.446}}, "r²SCAN with spin–orbit coupling": {"equal_mean_free_paths": {"field along a": 14.9, "field along b": 0.054, "field along c": -3.64, "mean": 3.76}, "equal_relaxation_times": {"field along a": 6.37, "field along b": 0.227, "field along c": -2.35, "mean": 1.42}}}, "its_mean_for_equal_paths": {"sign": "The methods disagree on its sign.", "range_across_methods_1e-10_m3_C": 6.75, "as_percent_of_their_mean_size": 400.0, "equal_times_give_the_opposite_sign_in": ["r²SCAN", "PBEsol", "LAK", "HSE06"]}, "from_that_mean": {"r²SCAN with spin–orbit coupling": {"sign": "as of holes", "Hall_density_1e22_per_cm3": 1.66, "Hall_density_per_atom": 0.221}}, "by_band_in_r²SCAN_for_equal_paths": {"about": "The bands near the Fermi level, upwards in energy, but for those with next to no part. Two that a screw axis sticks together on a face of the zone count as one.", "bands": [{"percent_of_the_conductivity": 51.5, "part_of_the_mean_Hall_coefficient_1e-10_m3_C": 1.25}, {"percent_of_the_conductivity": 48.5, "part_of_the_mean_Hall_coefficient_1e-10_m3_C": -2.21}]}, "magnetoresistance": {"about": "The rise of the resistivity in a field, in % and to no finer than 0.001, for equal paths. It depends only on the field times the path. A mean is over fields and currents along x, y and z. These values have no lab check.", "transverse_mean": {"r²SCAN": {"100 T nm": 0.74, "1000 T nm": 27.0}, "PBEsol": {"100 T nm": 0.81, "1000 T nm": 28.0}, "LAK": {"100 T nm": 0.73, "1000 T nm": 27.0}, "HSE06": {"100 T nm": 0.68, "1000 T nm": 26.0}, "r²SCAN with spin–orbit coupling": {"100 T nm": 0.82, "1000 T nm": 26.0}}, "longitudinal_mean": {"r²SCAN": {"100 T nm": 0.68, "1000 T nm": 11.0}, "PBEsol": {"100 T nm": 0.64, "1000 T nm": 9.7}, "LAK": {"100 T nm": 0.68, "1000 T nm": 11.0}, "HSE06": {"100 T nm": 0.66, "1000 T nm": 11.0}, "r²SCAN with spin–orbit coupling": {"100 T nm": 0.31, "1000 T nm": 6.8}}, "in_r²SCAN_at_100_T_nm": {"field along x": {"current along x": 0.014, "current along y": 1.3, "current along z": 0.016}, "field along y": {"current along x": 0.94, "current along y": 2.0, "current along z": 1.9}, "field along z": {"current along x": 0.038, "current along y": 0.28, "current along z": 0.084}}}, "Fermi_surface": {"r²SCAN": {"rho_lambda_1e-16_ohm_m2": {"along a": 13.7, "along b": 750.0, "along c": 19.0, "mean": 23.7}, "mean_speed_1e5_m_s": 6.6, "ballistic_conductance_1e15_S_m2": {"(001)": 0.305, "(100)": 0.381, "(010)": 0.0424, "(110)": 0.373, "(101)": 0.447, "(011)": 0.286, "(111)": 0.438}}, "PBEsol": {"rho_lambda_1e-16_ohm_m2": {"along a": 13.7, "along b": 539.0, "along c": 18.9, "mean": 23.5}, "mean_speed_1e5_m_s": 6.46, "ballistic_conductance_1e15_S_m2": {"(001)": 0.311, "(100)": 0.385, "(010)": 0.0493, "(110)": 0.377, "(101)": 0.449, "(011)": 0.292, "(111)": 0.439}}, "LAK": {"rho_lambda_1e-16_ohm_m2": {"along a": 13.7, "along b": 813.0, "along c": 19.0, "mean": 23.7}, "mean_speed_1e5_m_s": 6.54, "ballistic_conductance_1e15_S_m2": {"(001)": 0.304, "(100)": 0.381, "(010)": 0.0408, "(110)": 0.373, "(101)": 0.448, "(011)": 0.285, "(111)": 0.438}}, "HSE06": {"rho_lambda_1e-16_ohm_m2": {"along a": 13.7, "along b": 1010.0, "along c": 19.1, "mean": 23.7}, "mean_speed_1e5_m_s": 7.93, "ballistic_conductance_1e15_S_m2": {"(001)": 0.301, "(100)": 0.38, "(010)": 0.0374, "(110)": 0.372, "(101)": 0.448, "(011)": 0.283, "(111)": 0.438}}, "r²SCAN with spin–orbit coupling": {"rho_lambda_1e-16_ohm_m2": {"along a": 13.9, "along b": 411.0, "along c": 22.5, "mean": 25.3}, "mean_speed_1e5_m_s": 5.81, "ballistic_conductance_1e15_S_m2": {"(001)": 0.256, "(100)": 0.387, "(010)": 0.0509, "(110)": 0.378, "(101)": 0.419, "(011)": 0.241, "(111)": 0.41}}}, "at_0_K": {"Hall_coefficient_1e-10_m3_C": {"r²SCAN": {"equal_mean_free_paths": {"field along a": -0.087, "field along b": 0.011, "field along c": -0.819, "mean": -0.298}, "equal_relaxation_times": {"field along a": 1.5, "field along b": 0.289, "field along c": -0.677, "mean": 0.371}}}, "largest_change_of_a_component_with_finer_meshes_and_sheets_in_r²SCAN": {"equal_mean_free_paths": {"1e-10_m3_C": 0.01, "percent_of_the_largest_component": 1.2}, "equal_relaxation_times": {"1e-10_m3_C": 0.013, "percent_of_the_largest_component": 0.9}}}, "copper_calculated_likewise": {"Hall_coefficient_at_295_K_1e-10_m3_C": {"with_the_phonons'_scattering": {"r²SCAN": -0.399, "PBEsol": -0.389, "RPBE": -0.477}, "equal_mean_free_paths": {"r²SCAN": -0.357, "PBEsol": -0.358, "LAK": -0.35, "HSE06": -0.375}, "equal_relaxation_times": {"r²SCAN": -0.452, "PBEsol": -0.453, "LAK": -0.444, "HSE06": -0.472}}, "transverse_magnetoresistance_at_100_T_nm_percent": {"r²SCAN": 0.027, "PBEsol": 0.027, "LAK": 0.027, "HSE06": 0.028}}, "structure_in_r²SCAN": {"conventional_cell": {"lengths_A": [3.8345, 15.0, 5.5437], "angles_deg": [90.0, 90.0, 90.0]}, "primitive_vectors_A": [[1.9172, -7.5, 0.0], [1.9172, 7.5, 0.0], [0.0, 0.0, 5.5437]], "fractional_sites": [["Bi", 0.6893, 0.3107, 0.25], ["Bi", 0.3107, 0.6893, 0.75], ["Re", 0.9173, 0.0827, 0.25], ["Re", 0.0827, 0.9173, 0.75], ["O", 0.0, 0.0, 0.0], ["O", 0.0, 0.0, 0.5], ["O", 0.4108, 0.5892, 0.25], ["O", 0.5892, 0.4108, 0.75], ["O", 0.8131, 0.1869, 0.0176], ["O", 0.1869, 0.8131, 0.5176], ["O", 0.8131, 0.1869, 0.4824], ["O", 0.1869, 0.8131, 0.9824]]}, "notes_on_the_results": {"doubts": ["In HSE06 the program warned of a possible lower state, with a gap or unpaired spins, though true metals can get that warning too. None was searched for.", "The mean Hall coefficient's sign depends on the scattering: r²SCAN's for equal paths is the opposite of that for equal times, and so may be wrong.", "In r²SCAN its ρλ differs 55-fold between directions, so a polycrystal's Hall coefficient can lie far from this mean.", "In r²SCAN, PBEsol, LAK, HSE06 and r²SCAN with spin–orbit coupling it conducts so poorly in some direction that the Hall components with the current or the Hall voltage along it, and so their mean, may be numerically unsure.", "In r²SCAN the Hall tensor's terms change sharply with energy, which our row of energies may not resolve, so at 295 K it may be 10% off or more."]}, "run_times": ["r²SCAN relaxation of the crystal, with a search for lower electronic states, in our DFT code (12 atoms): 598 s on 32 vCPUs (Intel Xeon).", "r²SCAN Fermi sheets at 295 K, with their orbits in a magnetic field, in our DFT code (12 atoms): 392 s on 16 vCPUs (Intel Xeon).", "r²SCAN Fermi sheets at 0 K, with their orbits in a magnetic field, in our DFT code, 2 runs (12 atoms): 52 to 245 s each on 16 vCPUs (Intel Xeon).", "PBEsol Fermi sheets at 295 K, with their orbits in a magnetic field, in our DFT code (12 atoms): 75 s on 16 vCPUs (Intel Xeon).", "LAK Fermi sheets at 295 K, with their orbits in a magnetic field, in our DFT code (12 atoms): 148 s on 16 vCPUs (Intel Xeon).", "HSE06 Fermi sheets at 295 K, with their orbits in a magnetic field, in our DFT code (12 atoms): 474 s on 16 vCPUs (Intel Xeon).", "r²SCAN with spin–orbit coupling Fermi sheets at 295 K, with their orbits in a magnetic field, in our DFT code (12 atoms): 316 s on 16 vCPUs (AMD EPYC).", "r²SCAN Fermi sheets at 295 K, for the sum over their triangles, in our DFT code (12 atoms): 216 s on 16 vCPUs (Intel Xeon).", "PBEsol Fermi sheets at 295 K, for the sum over their triangles, in our DFT code (12 atoms): 257 s on 16 vCPUs (Intel Xeon).", "LAK Fermi sheets at 295 K, for the sum over their triangles, in our DFT code (12 atoms): 102 s on 16 vCPUs (AMD EPYC).", "HSE06 Fermi sheets at 295 K, for the sum over their triangles, in our DFT code (12 atoms): 1,980 s on 16 vCPUs (Intel Xeon).", "r²SCAN with spin–orbit coupling Fermi sheets at 295 K, for the sum over their triangles, in our DFT code (12 atoms): 978 s on 16 vCPUs (Intel Xeon).", "r²SCAN Fermi sheets at 0 K, for the sum over their triangles, in our DFT code (12 atoms): 111 s on 16 vCPUs (AMD EPYC)."]}